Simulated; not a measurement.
{"title": "CF₄ breaking the Si–O back bond of (*O)₃SiF, on amorphous SiO₂ with 4.1 F per nm², at site 1", "sort": "cleavage of a back bond", "process": "chemical etching, by neutral molecules or atoms in a vacuum, with no ions, light or solvent", "equation": "(*O)₃SiF + CF₄(g) → (*O)₂SiF₂ + *OCF₃", "notation": "A star marks an atom that is bound to the rest of the solid, a dot a dangling bond, and (g) one molecule or atom in the gas.", "surface": "amorphous SiO₂ with 4.1 F per nm². The values are those of this slab's site 1 alone, and a glass's other sites can differ widely, even with the same formula.", "molecules": ["CF₄, carbon tetrafluoride"], "series": [{"series": "A molecule breaks one of a surface atom's bonds (the proton's relay: none; the surface: amorphous SiO₂ with 4.1 F per nm²; the site: 1; the bond: to *O (a back bond); the atom's end groups: F; the atom's bonds to the solid: 3)", "what_changes": "the etchant", "here": "CF₄"}, {"series": "A molecule breaks one of a surface atom's bonds (the etchant: CF₄; the proton's relay: none; the atom's end groups: F; the atom's bonds to the solid: 3; the kind of bond: one to the solid)", "what_changes": "the surface and its site", "here": "amorphous SiO₂ with 4.1 F per nm²; site 1; (*O)₃SiF; bond to *O (a back bond)"}, {"series": "A molecule breaks one of a surface atom's bonds (the etchant: CF₄; the proton's relay: none; the surface: amorphous SiO₂ with 4.1 F per nm²; the site: 1; the atom's end groups at first: F; the kind of bond: one to the solid; the earlier steps' gas: HF)", "what_changes": "the number of earlier steps on that atom", "here": "0, (*O)₃SiF, bond to *O (a back bond)"}], "method": {"slab": "The slab was cut from a glass that the learned potential PET-MAD-S 1.6 quenched from the melt, and that r²SCAN+rVV10 relaxed to zero stress. Its lower part is held, and the cut bonds there are capped with H or OH. That potential chose which silanols to condense, and annealed the top, and r²SCAN+rVV10 then chose among several forms. F took the place of every silanol's OH, and one Si bears two. For this record DFT relaxed all but the 34 held atoms of the slab's 95 (Si₂₉H₆O₅₄F₆), in a periodic cell of 12.05 by 12.04 Å at 91° (1.45 nm²) that is 25 Å high. The cell's sides and the held atoms' places were set beforehand, with our DFT code, another plane-wave PAW code.", "dft": "Plane-wave PAW DFT in VASP 6.6.1, with a cutoff of 500 eV, the Γ point alone, Gaussian smearing of 0.01 eV and a dipole correction. Each gas is one molecule in a box, at the same cutoff. The PAW datasets are VASP's C_GW_new, F_GW_new, H_GW, O_GW_new and Si, whose projectors are applied in real space on slabs. Structures were converged on r²SCAN+rVV10's own forces, to 0.03 eV/Å unless a doubt says otherwise, by our optimiser, in which a learned potential only chooses the next point. Each energy is then a single point from a fresh start, with its total moment held at a whole number. Where a closed shell on a slab had orbitals that polarise easily, or a narrow gap, a start with opposed moments was tried too, and a triplet if that won, if the gap was narrow or, in r²SCAN+rVV10, if one atom had filled and empty levels close together. A molecule with a small gap was tried at other total moments. Other methods began from r²SCAN+rVV10's moments, and on a slab kept an open shell's total. The lowest state is given, and that search can miss a lower one. The values in HSE06-D3(BJ), rev-vdW-DF2 and RPBE are such single points on r²SCAN+rVV10's structures, and not those methods' own minima or saddles. RPBE has no dispersion term, so can put a state that dispersion binds, as it does a large adsorbed molecule, far too high. Short launches in RPBE start each run, seed its spins, and print the charges of r²SCAN+rVV10's orbitals, which they then hold still. Their energies and forces, of which VASP can warn, aren't used. HSE06's exact exchange is on VASP's coarser grid (PRECFOCK = Fast), which by an estimate puts about 1% of such cases off by 0.02 to 0.05 eV, or over 10% of a small value.", "search": "Paths were searched with the potential PET-MAD (PET-MAD-S 1.6, learned from r²SCAN without spin), with D3(BJ) added. From 3 choices of reacting atoms it relaxed 108 poses with the bonds half made, tried to climb from 14 of them to saddles, and drove the bonds from 10 other starts, and found 10 paths, repeats included. 3 of the lowest paths were then tried in DFT. The record gives one that runs downhill from the gas if there is one, and otherwise the lowest, preferring those without side reactions. Each saddle has a negative curvature in DFT, and was followed down on both sides. A lower path, or another reaction altogether, may exist. Any barrier between the gas and the path's start wasn't searched for in DFT. Beside those counts, a second search from 31 new starts, with another learned potential, offered DFT no further path. The lowest product was also sought by a second search, from new starts.", "clusters": "A value “on a cluster” is the slab's in HSE06-D3(BJ), plus the named method's less HSE06-D3(BJ)'s on CH5F5O3Si2, which is cut from each structure around the reacting atoms, with H on its 5 cut bonds. A gas is its own cluster. Those runs are PySCF's, all-electron and scalar-relativistic (X2C), with density fitting and no counterpoise correction. The functionals are in x2c-TZVPPall with added diffuse functions, and the VV10 and rVV10 terms are evaluated on densities that were converged without them. CCSD(T) is on restricted Hartree–Fock orbitals in x2c-TZVPPall, with a frozen core, and without the empty natural orbitals that MP2 and HSE06 hardly fill. MP2 adds those orbitals and the step to x2c-QZVPPall with diffuse functions, without extrapolating. Whatever the cluster leaves out, such as most of a molecule's binding by dispersion, stays the hybrid's. As a test of the cut, the change from r²SCAN+rVV10 to HSE06-D3(BJ) in the barrier differs by 0.01 eV between cluster and slab, or 0% of that value. In six steps of deposition, ωB97M-V's values on a cluster lay a mean 0.07 eV (6%) from its values on the whole slab in our DFT code, mostly binding more, and 0.19 eV (25%) for one adsorption.", "zero_point_terms": "They are harmonic, from the vibrations of 11 atoms at and around the reacting bonds, with all the others held. DFT's are from central differences of 0.03 Å, which soften the turning of an X–H, so that a free H₂'s or HF's reads up to about 200i cm⁻¹. "}, "known_errors": ["Where 17 saddles from the same search were set against experiments, mostly for small molecules on silicon and metals, r²SCAN+rVV10's energy from the gas was off by 0.38 eV on average (70% of their mean size), and too low in 16. Against seven measured activation energies of eliminations from silanes, halodisilanes and germanes in the gas, r²SCAN+rVV10 with zero-point terms was off by 0.18 eV on average (8%), and missed our mark on the changes between like reactions (0.28 eV off, or about 100% of their mean size). On those molecules ωB97M-V (7%) and CCSD(T) (5%) met our marks. The highest step of one atom's removal didn't predict the measured activation energies of eight whole etches of Si and SiO₂, and missed our mark. Three of those, all by halogens or their atoms, had a stage for which no path to a stable product was found, and the other five were off by 0.8 eV on average (about 80%). These checks, and any counts of repeated searches, are from calculations in our DFT code, another code. The quickest 26 of 28 steps that were searched afresh in both codes had the same sort of outcome, though in one a search found only a part of the path. Their r²SCAN+rVV10 barriers and other energies differed by a mean 0.018 eV (under 2%), and by at most 0.05 eV but for two reaction energies (0.13 and 0.28 eV), whose searches probably found different products. The other 2 weren't compared.", "In a random 44 steps with a whole barrier, a harder search from another seed moved that by a mean 0.04 eV (3%), and lowered no highest saddle by over 0.05 eV, but in two it found only a barrier 0.3 or 0.5 eV (5 or 48%) higher. Of eight with a partial or stray path, it lowered one by 1.05 eV (75% of those barriers' mean). Of 11 with no barrier, it gave a saddle in one. ", "Energies are electronic ones, extrapolated to no smearing, with no zero-point, thermal or entropy terms and no spin–orbit coupling. They hold for this slab and coverage, and the slab's size wasn't varied for this case."], "reacting_bonds": {"mechanism_searched": "The reacting Si atom gains F, and the O atom from which it parts gains CF₃.", "site_and_mechanism": "directly", "bonds_to_form": ["Si74–F97", "O63–C96"], "bonds_to_break": ["F97–C96", "Si74–O63"]}, "outcome": "One saddle was found on the path.", "values": [{"quantity": "barrier", "definition": "The energy of the saddle less that of the path's start.", "eV": {"r²SCAN+rVV10": 3.32, "CCSD(T) on a cluster": 3.74, "HSE06-D3(BJ)": 3.65, "rev-vdW-DF2": 3.15, "RPBE": 3.61, "ωB97M-V on a cluster": 3.57}, "agreement": "The slab's 3 methods with dispersion span 0.50 eV, or 15% of r²SCAN+rVV10's value.", "zero_point_term_to_add_eV": {"r²SCAN+rVV10": -0.02}}, {"quantity": "saddle's energy from the gas", "definition": "The energy of the saddle less that of the reactants apart. It's negative where the saddle lies below the gas's level.", "eV": {"r²SCAN+rVV10": 2.98, "CCSD(T) on a cluster": 3.5, "HSE06-D3(BJ)": 3.42, "rev-vdW-DF2": 2.9, "RPBE": 3.84, "ωB97M-V on a cluster": 3.32}, "agreement": "The slab's 3 methods with dispersion agree on the sign, and span 0.52 eV, or 17% of r²SCAN+rVV10's value. RPBE, without dispersion, has the same sign as r²SCAN+rVV10.", "zero_point_term_to_add_eV": {"r²SCAN+rVV10": -0.01}}, {"quantity": "reverse barrier", "definition": "The energy of the saddle less that of the path's end.", "eV": {"r²SCAN+rVV10": 4.38, "CCSD(T) on a cluster": 4.82, "HSE06-D3(BJ)": 4.7, "rev-vdW-DF2": 4.23, "RPBE": 4.7, "ωB97M-V on a cluster": 4.63}, "agreement": "The slab's 3 methods with dispersion span 0.47 eV, or 11% of r²SCAN+rVV10's value.", "zero_point_term_to_add_eV": {"r²SCAN+rVV10": -0.02}}, {"quantity": "largest rise", "definition": "Each method's own largest rise from one state to a later one, between the reactants and the products, among the states that it calculated. In r²SCAN+rVV10 it's from the path's start to the saddle.", "eV": {"r²SCAN+rVV10": 3.32, "CCSD(T) on a cluster": 3.74, "HSE06-D3(BJ)": 3.65, "rev-vdW-DF2": 3.15, "RPBE": 3.84, "ωB97M-V on a cluster": 3.57}, "agreement": "The slab's 3 methods with dispersion span 0.50 eV, or 15% of r²SCAN+rVV10's value.", "zero_point_term_to_add_eV": {"r²SCAN+rVV10": -0.02}}, {"quantity": "adsorption energy", "definition": "The energy of the path's start less that of the reactants apart. It's negative where the gas binds, before it reacts. Only places near the reacting sites were searched.", "eV": {"r²SCAN+rVV10": -0.33, "CCSD(T) on a cluster": -0.24, "HSE06-D3(BJ)": -0.23, "rev-vdW-DF2": -0.25, "RPBE": 0.23, "ωB97M-V on a cluster": -0.24}, "agreement": "The slab's 3 methods with dispersion agree on the sign, and span 0.10 eV, or 30% of r²SCAN+rVV10's value. RPBE, without dispersion, has the opposite sign to r²SCAN+rVV10.", "zero_point_term_to_add_eV": {"r²SCAN+rVV10": 0.02}}, {"quantity": "reaction energy", "definition": "The energy of the path's end less that of the reactants apart. It's negative where the step releases energy. The product is the minimum in which this path ends, and may not be the lowest.", "eV": {"r²SCAN+rVV10": -1.4, "CCSD(T) on a cluster": -1.32, "HSE06-D3(BJ)": -1.28, "rev-vdW-DF2": -1.33, "RPBE": -0.86, "ωB97M-V on a cluster": -1.31}, "agreement": "The slab's 3 methods with dispersion agree on the sign, and span 0.12 eV, or 9% of r²SCAN+rVV10's value. RPBE, without dispersion, has the same sign as r²SCAN+rVV10.", "zero_point_term_to_add_eV": {"r²SCAN+rVV10": 0.01}}], "rate_constants": {"about": "log₁₀ of rates in s⁻¹ over one saddle at one site, by harmonic transition-state theory. Each takes its method's energies, and r²SCAN+rVV10's quantum vibrations of the atoms that the zero-point terms cover, with those under 50 cm⁻¹ raised to that. The spread is that of the methods with dispersion. It isn't the whole error, since tunnelling, other paths, anharmonic motion and the other atoms' entropy are left out. None is given where a barrier is too low for the theory, or from a molecule that the method binds by under 3kT. They haven't been checked against measurements, and aren't rates of growth or etching.", "tables": [{"of": "From the gas over the saddle. It's for a free site and an ideal gas at 1 Torr, and holds while adsorbed molecules mostly desorb again. None is given where they would mostly fill the site.", "rates": [{"celsius": 25, "log10_per_second": {"r²SCAN+rVV10": -49.3, "CCSD(T) on a cluster": -58.0, "HSE06-D3(BJ)": -56.6, "rev-vdW-DF2": -47.8, "RPBE": -63.8, "ωB97M-V on a cluster": -55.0}, "spread_in_decades": 10.2}, {"celsius": 250, "log10_per_second": {"r²SCAN+rVV10": -27.2, "CCSD(T) on a cluster": -32.2, "HSE06-D3(BJ)": -31.4, "rev-vdW-DF2": -26.4, "RPBE": -35.5, "ωB97M-V on a cluster": -30.5}, "spread_in_decades": 5.8}, {"celsius": 600, "log10_per_second": {"r²SCAN+rVV10": -15.3, "CCSD(T) on a cluster": -18.3, "HSE06-D3(BJ)": -17.8, "rev-vdW-DF2": -14.8, "RPBE": -20.3, "ωB97M-V on a cluster": -17.2}, "spread_in_decades": 3.5}]}, {"of": "From the path's start over the saddle. The molecule can desorb instead, so this doesn't rank gases by how readily they react.", "rates": [{"celsius": 25, "log10_per_second": {"r²SCAN+rVV10": -44.1, "CCSD(T) on a cluster": -51.2, "HSE06-D3(BJ)": -49.7, "rev-vdW-DF2": -41.3, "RPBE": null, "ωB97M-V on a cluster": -48.3}, "spread_in_decades": 9.9}, {"celsius": 250, "log10_per_second": {"r²SCAN+rVV10": -20.1, "CCSD(T) on a cluster": -24.1, "HSE06-D3(BJ)": -23.3, "rev-vdW-DF2": -18.5, "RPBE": null, "ωB97M-V on a cluster": -22.5}, "spread_in_decades": 5.6}, {"celsius": 600, "log10_per_second": {"r²SCAN+rVV10": -7.3, "CCSD(T) on a cluster": null, "HSE06-D3(BJ)": null, "rev-vdW-DF2": -6.4, "RPBE": null, "ωB97M-V on a cluster": -8.8}}]}, {"of": "Backwards from the path's end over the saddle.", "rates": [{"celsius": 25, "log10_per_second": {"r²SCAN+rVV10": -62.0, "CCSD(T) on a cluster": -69.4, "HSE06-D3(BJ)": -67.3, "rev-vdW-DF2": -59.4, "RPBE": -67.4, "ωB97M-V on a cluster": -66.2}, "spread_in_decades": 10.0}, {"celsius": 250, "log10_per_second": {"r²SCAN+rVV10": -30.2, "CCSD(T) on a cluster": -34.4, "HSE06-D3(BJ)": -33.2, "rev-vdW-DF2": -28.7, "RPBE": -33.3, "ωB97M-V on a cluster": -32.6}, "spread_in_decades": 5.7}, {"celsius": 600, "log10_per_second": {"r²SCAN+rVV10": -13.3, "CCSD(T) on a cluster": -15.8, "HSE06-D3(BJ)": -15.1, "rev-vdW-DF2": -12.4, "RPBE": -15.1, "ωB97M-V on a cluster": -14.7}, "spread_in_decades": 3.4}]}]}, "notes": ["A separate search over sites and conformers found no product of this equation alone that lies more than 0.05 eV below this path's."], "states": {"about": "All of these are r²SCAN+rVV10's, unless a key names another method. An atom's number is its place in the cell, and a bonded neighbour is any atom within about 1.3 times the sum of the covalent radii, which at a saddle can be a mere contact. Energies count from the surface before the step, with any arriving gas far away. An imaginary wavenumber is from DFT's curvature along a direction that the optimiser's model gave, so its size is roughly a lower limit. Stiff vibrations are the harmonic ones above 1300 cm⁻¹, of the atoms around the reacting bonds alone. A slab's gap and edges are those of the whole thin slab at its k-points, surface states and underside included, so they aren't the material's own. Where a molecule has no bound empty level, its LUMO is a state of its box. The dipole is the whole cell's, and is positive where its positive end is on top. Bader's charges are from VASP's smooth valence density, in basins that critic2 found, and in tests lay up to 0.23 e from those of our DFT code (about 6% of Si's, and 10% of H's). ", "in_order": [{"state": "the surface before the step", "is": "a minimum", "lengths_Å": {"Si74–O63": 1.64}, "bonded_neighbours_Å": {"O63": "Si48 1.62, Si74 1.64", "Si74": "F94 1.56, O77 1.61, O78 1.62, O63 1.64"}, "bader_charges_e": {"O63": -1.62, "Si74": 3.26}, "gap_eV": {"r²SCAN+rVV10": 6.49, "HSE06-D3(BJ)": 7.63}, "band_edges_from_the_vacuum_eV": {"r²SCAN+rVV10": {"highest_filled": -8.84, "lowest_empty": -2.35}, "HSE06-D3(BJ)": {"highest_filled": -9.82, "lowest_empty": -2.19}}, "dipole_e_Å": -0.9, "angles_deg": {"Si74–O63–Si48": 125}}, {"state": "the arriving gas", "is": "a molecule of CF₄", "lengths_Å": {"F97–C96": 1.32}, "bonded_neighbours_Å": {"C96": "F99 1.32, F100 1.32, F97 1.32, F98 1.32", "F97": "C96 1.32"}, "bader_charges_e": {"C96": 2.64, "F97": -0.66}, "homo_lumo_gap_eV": {"r²SCAN+rVV10": 10.78, "HSE06-D3(BJ)": 11.86}}, {"state": "the path's start", "is": "a minimum", "energy_eV": -0.33, "lengths_Å": {"Si74–F97": 3.42, "O63–C96": 3.66, "F97–C96": 1.32, "Si74–O63": 1.64}, "bonded_neighbours_Å": {"O63": "Si48 1.63, Si74 1.64", "Si74": "F94 1.56, O77 1.61, O78 1.62, O63 1.64", "C96": "F97 1.32, F100 1.33, F99 1.33, F98 1.33", "F97": "C96 1.32"}, "bader_charges_e": {"O63": -1.62, "Si74": 3.26, "C96": 2.63, "F97": -0.66, "sum over the atoms from the gas": -0.02}, "gap_eV": {"r²SCAN+rVV10": 6.5, "HSE06-D3(BJ)": 7.64}, "dipole_e_Å": -0.88}, {"state": "the saddle", "is": "a saddle", "energy_eV": 2.98, "lengths_Å": {"Si74–F97": 1.69, "O63–C96": 2.38, "F97–C96": 2.34, "Si74–O63": 1.77}, "angles_deg": {"C96–F97–Si74": 110, "O63–Si74–F97": 83, "F97–C96–O63": 58, "Si74–O63–C96": 105}, "stiff_vibrations_per_cm": [1523, 1577], "bonded_neighbours_Å": {"O63": "Si48 1.63, Si74 1.77", "Si74": "F94 1.60, F97 1.69, O77 1.65, O78 1.74, O63 1.77", "C96": "F99 1.25, F100 1.25, F98 1.26", "F97": "Si74 1.69"}, "bader_charges_e": {"O63": -1.55, "Si74": 3.28, "C96": 2.61, "F97": -0.82, "sum over the atoms from the gas": -0.05}, "gap_eV": {"r²SCAN+rVV10": 2.2, "HSE06-D3(BJ)": 3.46}, "dipole_e_Å": -1.16}, {"state": "the path's end", "is": "a minimum", "energy_eV": -1.4, "lengths_Å": {"Si74–F97": 1.57, "O63–C96": 1.34, "F97–C96": 3.77, "Si74–O63": 3.98}, "bonded_neighbours_Å": {"O63": "C96 1.34, Si48 1.65", "Si74": "F97 1.57, F94 1.57, O78 1.60, O77 1.61", "C96": "F100 1.32, F98 1.34, F99 1.36, O63 1.34", "F97": "Si74 1.57"}, "bader_charges_e": {"O63": -1.4, "Si74": 3.28, "C96": 2.54, "F97": -0.83, "sum over the atoms from the gas": -0.27}, "gap_eV": {"r²SCAN+rVV10": 6.63, "HSE06-D3(BJ)": 7.74}, "dipole_e_Å": -0.96}]}, "structures": {"about": "Positions in Å of the reacting groups and the atoms that hold them, with the vacuum along +z. The minima and saddles are r²SCAN+rVV10's. The slab is periodic in its plane, so two bonded atoms may be printed a cell apart.", "the path's start": "Si48 7.61 2.45 11.99; O63 7.10 2.81 13.49; Si74 7.40 1.91 14.83; O77 6.20 0.84 14.95; O78 8.75 1.03 14.83; F94 7.37 2.85 16.08; C96 3.99 4.19 14.83; F97 4.87 3.99 15.80; F98 4.45 5.11 13.99; F99 3.80 3.05 14.17; F100 2.84 4.60 15.35", "the saddle": "Si48 7.63 2.45 11.97; O63 6.99 2.80 13.43; Si74 7.25 2.05 15.00; O77 6.14 0.84 15.11; O78 8.49 0.98 14.43; F94 8.14 2.41 16.29; C96 4.99 4.07 13.66; F97 6.15 3.22 15.51; F98 5.30 4.47 12.50; F99 4.32 3.02 13.76; F100 4.90 4.96 14.53", "the path's end": "Si48 7.53 2.55 11.93; O63 6.81 3.28 13.22; Si74 8.07 0.79 16.07; O77 6.94 0.36 15.00; O78 9.52 0.28 15.63; F94 7.72 0.19 17.47; C96 5.51 3.20 13.52; F97 8.04 2.36 16.18; F98 4.82 4.23 13.02; F99 4.94 2.06 13.02; F100 5.34 3.18 14.84"}, "notes_on_the_results": {"doubts": ["This is one patch of 1.5 nm² of one glass, whose sites differ from each other and from other patches'. It has strained small rings, and hollows about 5 Å deep. Its highest filled level lies at its back."]}, "run_times": ["search for the lowest product with the learned potential PET-MAD and D3(BJ) (100 atoms): 512 s on 16 vCPUs (AMD EPYC).", "search for the step's paths with the learned potential PET-MAD and D3(BJ) (100 atoms): 1,664 s on 16 vCPUs (AMD EPYC).", "starts for a second search with the learned potential PET-MAD and D3(BJ) (100 atoms): 440 s on 8 vCPUs (AMD EPYC).", "searches for saddles and their ends with a learned potential, and not DFT (100 atoms): 27 s on one shared H100.", "first guesses at the step's saddles with the learned potential PET-MAD and D3(BJ) (100 atoms): 361 s on 16 vCPUs (AMD EPYC).", "relaxations with a learned potential, and not DFT (100 atoms): 71 s on one shared H100.", "checks of the proposed structures with the learned potential PET-MAD and D3(BJ) (100 atoms): 27 s on 8 vCPUs (AMD EPYC).", "single points of a molecule or a capped cluster in HSE06-D3(BJ), ωB97M-V, r²SCAN+rVV10, in a triple-zeta basis, in PySCF, 2 runs (5 to 11 atoms): 41 to 59 s each on 8 vCPUs (AMD EPYC, Intel Xeon).", "CCSD(T) of a molecule or a capped cluster in a triple-zeta basis, with MP2 in a quadruple-zeta one, in PySCF, 2 runs (5 to 11 atoms): 42 to 88 s each on 8 vCPUs (AMD EPYC, Intel Xeon).", "single points of a molecule or a capped cluster in HSE06-D3(BJ), ωB97M-V, r²SCAN+rVV10, in a triple-zeta basis, in PySCF, 3 runs (16 atoms): 85 to 129 s each on 16 vCPUs (AMD EPYC, Intel Xeon).", "CCSD(T) of a molecule or a capped cluster in a triple-zeta basis, with MP2 in a quadruple-zeta one, in PySCF, 3 runs (16 atoms): 1,411 to 1,651 s each on 16 vCPUs (AMD EPYC, Intel Xeon)."]}